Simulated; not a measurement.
{"formula": "La3Al2Ge4", "space_group": "C2/m", "property": "Bader charges", "method": {"name": "r²SCAN, with Bader's analysis of the density", "program": "our DFT code", "known_error": "In our tests on over 100 crystals, our DFT code's and VASP's mean charges of an element differed by 0.01 e in the median, and by about 0.3 e at most, in perchlorates, where our DFT code's match a calculation with all the electrons."}, "notes": ["Sites are numbered by element in the order of the structure's list, and are given only where an element's atoms differ by 0.05 e or more.", "A Bader charge is not an oxidation state: in a salt it's usually smaller, and in an alloy it also counts how the atoms share the space.", "Our own script averages the atoms' charges, and gives any maximum of the density on a bond between two like atoms of a non-metal or metalloid to those atoms.", "Electrons between the atoms, as in an electride, count as an atom's unless the density has a maximum there."], "values": {"mean_charges_e": {"La": 1.37, "Al": 0.91, "Ge": -1.48}, "charges_of_unlike_sites_e": {"La1": 1.34, "La2": 1.39, "Ge1": -1.77, "Ge2": -1.2}, "mean_basin_volumes_Å3": {"La": 24.0, "Al": 14.6, "Ge": 28.3}}, "structure": {"cell": {"a": 11.654, "b": 4.282, "c": 8.719, "beta": 100.07}, "sites": [["La", "2a", 0, 0, 0], ["La", "4i", 0.3376, 0, 0.3306], ["Al", "4i", 0.3969, 0, 0.7334], ["Ge", "4i", 0.0736, 0, 0.3988], ["Ge", "4i", 0.2697, 0, 0.9347]], "relaxed_in": "r²SCAN", "starting_structure": "a calculated one from the Alexandria database"}, "ground_state": {"method": "r²SCAN", "program": "our DFT code", "energy_above_hull_meV_per_atom": 57, "magnetic_order": "none"}, "run_times": {"this_property": ["Our DFT code, r²SCAN single point with Bader charges (9 atoms, 480 k-points): 33 s on 16 vCPUs (Intel Xeon)."]}}